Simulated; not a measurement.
{"formula": "Fe2Co4Ge2C", "space_group": "I4/mmm", "property": "magnetocrystalline anisotropy and orbital moments", "method": {"name": "r²SCAN with spin–orbit coupling, in the projected form, by second variation, summed by tetrahedra, without the spins' canting", "program": "dft", "known_error": "On 20 ferromagnetic metals in our tests, given their measured structures and orders, it had the measured easy direction for 16 and the anisotropy constant within a factor of two for 10, but another order can reverse its sign. r²SCAN has no unique form for spins that can tilt. On 60 random magnets with small cells, in the DFT code but with smearing, older PAW data and coarser k-meshes, the spin–orbit part in its multicollinear form, which we trust less, differed from the projected form's by a median of 21%, and had the other sign for 6."}, "notes": ["In the calculated order, spins are parallel out to 2.67 Å, and opposed in all of the Co–Fe pairs at 2.71 Å and in none of the Fe–Fe pairs at 3.00 Å. The real crystal's pattern can be another.", "The anisotropy is for 0 K, and includes the dipolar energy. We haven't tested the orbital moments against measurements.", "The remaining notes are on the crystal's structure and ground state.", "r²SCAN puts the magnetic metals Cr, Fe and Co too low in energy beside many of their compounds, so one that has been made can seem unstable, most of all where that element is among its competing phases.", "r²SCAN can give a metal moments that are too large, or that the real one lacks, and can choose the wrong order."], "caution": "Some of these results are doubtful; see the notes after them.", "structure": {"cell": {"a": 5.371, "c": 6.894}, "sites": [["Fe", "4e", 0, 0, 0.2822], ["Co", "8h", 0.2483, 0.2483, 0], ["Ge", "4d", 0, 0.5, 0.25], ["C", "2a", 0, 0, 0]], "relaxed_in": "r²SCAN", "starting_structure": "a calculated one from the Alexandria database"}, "values": {"anisotropy_constant_MJ_per_m3": 0.019, "anisotropy_energy_meV_per_magnetic_atom": 0.002, "easy_axis": "c", "direction_is_clear_of_the_k_point_error": false, "orbital_moments_μB": {"spins along c": {"Fe": 0.049, "Co": 0.034, "C": 0.007}, "spins along a": {"Fe": 0.045, "Co": 0.047, "C": -0.002}}}, "ground_state": {"method": "r²SCAN", "program": "dft", "energy_above_hull_meV_per_atom": 216, "magnetic_order": "antiferromagnetic"}, "notes_on_the_results": {"notes": ["Spin–orbit coupling is added to the collinear state by second variation. In r²SCAN the spin moments within atomic spheres are Fe ±2.60, Co ±1.22, C ±0.06 μB. The magnetic atoms are taken to be those of Fe and Co.", "The easy axis comes out as c. Spins at right angles to it, along a, cost 0.0020 meV per magnetic atom more, so K = 0.0191 MJ/m³, to within about 0.0199 from the k-points and how they are summed. K is too near its error, so which direction is easier isn't settled.", "In meV per magnetic atom, the energy along a less that along c is made of +0.0173 from spin–orbit coupling in second variation with smearing, +0.0012 from removing the smearing and −0.0165 from the dipolar fields between the atoms (without a sample's shape). Half the change in each element's spin–orbit energy is Fe −0.0593, Co +0.0686, Ge +0.0063, C −0.0003. That splits what two elements cause together equally between them, and would add up to the first part if second order were exact.", "Orbital moments are means over a site's atoms, projected on orthogonalised (Löwdin) atomic orbitals, in second variation, and positive where parallel to the atom's spin.", "The elements' parts nearly cancel, so second variation may be far off a self-consistent result.", "The dipolar part is summed over the spin density of the run without spin–orbit coupling. It leaves out each atom's field on itself, taking an atom to be all the points that lie nearest to it. With touching spheres as the atoms, it would be −0.0184 meV per magnetic atom, in place of −0.0165.", "In its projected form, r²SCAN sees the spin density only along the direction that is being tested, so a tilt of the spins away from that direction has no exchange field. Symmetry lets the spins cant when they lie along some of these directions. The projected form leaves out the energy of that canting, which can exceed the whole anisotropy, and reverse its sign.", "The finest k-mesh has 1,728 points. The directions' energies are summed on it by tetrahedra, which have no smearing but converge more slowly with the k-mesh. The density, the spin and orbital moments and the elements' shares have a Gaussian smearing of 0.1 eV. The PAW data and the cutoff, of 561 eV, are the defaults of the DFT code."]}, "run_times": {"this_property": ["r²SCAN single point (18 atoms, 216 k-points, spin-polarised): 15 s on 8 vCPUs (Intel Xeon).", "NumPy and SciPy, dipolar sum over the spin density: 5 s on 8 vCPUs (Intel Xeon).", "r²SCAN single point with force-theorem magnetic anisotropy, continued from the converged state (18 atoms, 216 k-points, 1,728-point k-mesh for the non-self-consistent bands, spin-polarised): 3.8 min on 8 vCPUs (Intel Xeon).", "Together these used 33 vCPU-minutes."]}}